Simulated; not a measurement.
{"formula": "Sc2PtGe2", "space_group": "C2/m", "property": "electric field gradients and quadrupole couplings", "method": {"name": "r²SCAN", "program": "dft", "known_error": "These runs use the DFT code's usual PAW data, as the ground state did."}, "notes": ["The gradients are for atoms at rest. Vzz is the tensor's principal value of largest size. A coupling is the size of eQVzz/h, for the isotope's tabulated quadrupole moment Q (Stone, IAEA, INDC(NDS)-0833, 2021). A site's number counts its element's sites in the structure's order.", "Spin–orbit coupling is left out, which can move the gradients at and beside Pt. In our tests it moved some heavy elements' by next to nothing, and Bi's in Bi₂Se₃ by over half.", "We haven't compared a gradient at Pt with measurement, so the known error doesn't cover it.", "The gradients are those of the magnetic state, whose order, uneven filling of the orbitals or slight distortion can give a site a gradient or an asymmetry that the structure's symmetry forbids. Where it makes a site's atoms differ, the largest is given. An NQR line leaves out the hyperfine field of that order, which would split it."], "caution": "Some of these results are doubtful; see the notes after them.", "structure": {"cell": {"a": 9.974, "b": 4.168, "c": 9.803, "beta": 116.34}, "sites": [["Sc", "4i", 0.0056, 0, 0.3249], ["Sc", "4i", 0.1828, 0, 0.1108], ["Pt", "4i", 0.278, 0, 0.6674], ["Ge", "4i", 0.3597, 0, 0.4435], ["Ge", "4i", 0.4653, 0, 0.1112]], "relaxed_in": "r²SCAN", "starting_structure": "a guess, made by putting other elements into a structure that a learned potential had relaxed, and scaling its cell"}, "values": {"sites": {"Sc1": {"Vzz_1e21_V_per_m2": -1.91, "asymmetry": 0.94, "isotope": "45Sc", "quadrupole_coupling_size_MHz": 10.2, "highest_NQR_line_MHz": 1.97}, "Sc2": {"Vzz_1e21_V_per_m2": -1.26, "asymmetry": 0.34, "isotope": "45Sc", "quadrupole_coupling_size_MHz": 6.73, "highest_NQR_line_MHz": 1.42}, "Pt": {"Vzz_1e21_V_per_m2": 16.4, "asymmetry": 0.49, "Vzz_axis": "towards a neighbouring Ge"}, "Ge1": {"Vzz_1e21_V_per_m2": 7.83, "asymmetry": 0.58, "isotope": "73Ge", "quadrupole_coupling_size_MHz": 37.1, "highest_NQR_line_MHz": 6.02}, "Ge2": {"Vzz_1e21_V_per_m2": 7.68, "asymmetry": 0.39, "isotope": "73Ge", "quadrupole_coupling_size_MHz": 36.4, "highest_NQR_line_MHz": 5.99}}}, "ground_state": {"method": "r²SCAN", "program": "dft", "energy_above_hull_meV_per_atom": 31, "magnetic_order": "ferromagnetic", "kind_of_order_is_decided_in_this_method": false}, "notes_on_the_results": {"notes": ["By Löwdin's projections in the DFT code, Pt's d orbitals hold 8.97 electrons, and dxy + dx²−y² − (dxz + dyz)/2 − dz² is −0.04, with z along the axis of Vzz. These counts move charge from anions to cations, so they compare only between sites with like neighbours, and to about 0.03 electron. A positive imbalance makes Vzz more positive, but uneven p orbitals, which aren't counted, often outweigh it.", "The gradient at Pt is what is left of large parts that cancel.", "At Sc1, Sc2, Ge1 and Ge2, a coarser mesh of k-points may change the gradient by up to a quarter, or by 0.04 × 10²¹ V/m² where it is small.", "Where the asymmetry is near 1, Vzz's sign and axis say little.", "The remaining notes are on the crystal's structure and ground state.", "The magnetic order is undecided, since the lowest states are too close to rank with confidence. DFT often gives a metal weak moments that the real one lacks, so this one's may not be real."]}, "run_times": {"this_property": ["r²SCAN single point with electric field gradients (10 atoms, 2,304 k-points, spin-polarised): 5.3 min on 16 vCPUs (Intel Xeon).", "r²SCAN single point with electric field gradients on a coarser k-mesh as a check (10 atoms, 1,024 k-points, spin-polarised): 2.8 min on 16 vCPUs (Intel Xeon).", "r²SCAN single point (10 atoms, 540 k-points, spin-polarised): 75 s on 16 vCPUs (Intel Xeon).", "Together these used 2.5 vCPU-hours."]}}